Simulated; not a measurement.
{"formula": "Cu2InAlS4", "space_group": "I-42m", "property": "orbital make-up of the electronic states", "method": {"name": "r²SCAN, with Löwdin's projections of the states", "program": "our DFT code", "known_error": "In our tests on 61 crystals, our DFT code and VASP agreed within 0.05 eV on a centre and 1 point on a share nine times in ten, but another choice of orbitals often changes a share by 10 to 60% of itself, and typically moves a centre by 0.1 eV, or by 0.3 for an early metal's d and 0.7 for a metal's p."}, "notes": ["Our DFT code projects the states on free atoms' orbitals, made orthogonal by Löwdin's method, and our own script averages over energy, so counts and shares are approximate.", "A shell's centre is the mean energy of the middle 80% of its filled states, over all its element's atoms, and its marks are the means around their 10% and 90% points. Its count includes its share of the bonds, so a formally empty shell has one too.", "The shares of the highest filled and the lowest empty state are means over any states that are degenerate with them. Those within 0.3 eV can differ, since a flatter band nearby can outweigh that state.", "These states are calculated without spin–orbit coupling, which would split In 5p.", "The remaining notes are on the crystal's structure and ground state.", "r²SCAN puts Cu's and Ag's filled d levels too high, so such a compound's gap is typically 0.6 to 1.1 eV too narrow, and can close."], "caution": "Some of these results are doubtful; see the notes after them.", "values": {"filled_shells": {"Cu 3d": {"electrons_per_atom": 9.8, "centre_eV": -1.67, "lower_mark_eV": -3.9, "upper_mark_eV": -0.6}, "In 5s": {"electrons_per_atom": 1.0, "centre_eV": -7.25, "lower_mark_eV": -14.1, "upper_mark_eV": -3.3}, "In 5p": {"electrons_per_atom": 1.5, "centre_eV": null, "lower_mark_eV": null, "upper_mark_eV": -2.2}, "Al 3p": {"electrons_per_atom": 1.6, "centre_eV": null, "lower_mark_eV": null, "upper_mark_eV": -2.3}, "S 3p": {"electrons_per_atom": 4.8, "centre_eV": -4.21, "lower_mark_eV": -6.4, "upper_mark_eV": -1.4}}, "shares_within_0.3_eV_of_the_valence_band_top_percent": {"Cu 3d": 56, "S 3p": 40, "Al 3p": 1, "In 5p": 1, "the rest": 3}, "shares_within_0.3_eV_of_the_conduction_band_bottom_percent": {"In 5s": 32, "S 3p": 24, "Cu 3d": 3, "In 5p": 1, "the rest": 41}, "shares_of_the_highest_filled_state_percent": {"Cu 3d": 53, "S 3p": 44, "the rest": 2}, "shares_of_the_lowest_empty_state_percent": {"In 5s": 32, "S 3p": 17, "Cu 3d": 2, "the rest": 49}}, "structure": {"cell": {"a": 5.416, "c": 10.736}, "sites": [["Cu", "4d", 0, 0.5, 0.25], ["In", "2a", 0, 0, 0], ["Al", "2b", 0, 0, 0.5], ["S", "8i", 0.2324, 0.2324, 0.3688]], "relaxed_in": "r²SCAN", "starting_structure": "a calculated one from the Alexandria database"}, "ground_state": {"method": "r²SCAN", "program": "our DFT code", "energy_above_hull_meV_per_atom": 4, "magnetic_order": "none"}, "notes_on_the_results": {"notes": ["Part of In 5p lies far down, among the s bands, which pull its lower mark down to −14.1 eV, and can pull its centre too, which comes out at −6.72 eV, so neither is given as a value.", "Part of Al 3p lies far down, among the s bands, which pull its lower mark down to −14.1 eV, and can pull its centre too, which comes out at −7.62 eV, so neither is given as a value.", "Energies are from the valence-band top, and states are counted down to −12 eV, or −17 for In 5s, In 5p, Al 3p and S 3p. A shell may have gaps between its marks, so its centre is a mean and needn't be a level. Weight in a distant band can pull a mark far out, and the centre too.", "The rest of the states lies in shells that aren't named, such as most elements' outer s, or in no orbital, as between the atoms. At the conduction-band bottom it is so large that the named shells are a poor description. Most metals' empty p shells aren't projected on, so their neighbours' counts and shares take in part of that weight."]}, "run_times": {"this_property": ["Our DFT code, r²SCAN single point with density of states (8 atoms, 6×6×6 k-mesh, 12×12×12 k-mesh for the density of states): 33 s on 16 vCPUs (Intel Xeon)."]}}